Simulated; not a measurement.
{"formula": "Sn3IrS8", "space_group": "C2/m", "property": "lattice thermal conductivity", "of": {"temperature_K": 300}, "method": {"name": "the phonons' Boltzmann equation with three-phonon, four-phonon and isotope scattering but none by electrons, and wave-like tunnelling between branches, on forces from r²SCAN+rVV10", "program": "The DFT code, phono3py 4.13 and FourPhonon 1.3, with our own scripts for the force constants", "known_error": "In our test on six metals, against the lattice's part in published calculations that have the electrons' scattering, three came within 15% and three were about 2 to 4 times too high, and four carbides and nitrides that we checked for their high values were 4 to 9 times too high."}, "notes": ["The crystal is taken as perfectly ordered, and any mixing of its elements on one kind of site, as in a solid solution, would usually lower the conductivity, and greatly if their masses differ widely.", "The conductivity is a mean over directions, for the perfect lattice as it is at 0 K, whether or not that survives to this temperature.", "The force constants were fitted to the forces in 118 randomly displaced supercells, without the long-range forces of Born charges, which need a gap.", "Across weak bonds the value is the least sure: in three layered crystals, other random supercells moved it by 11 to 24%, and the ratio of the best direction to the worst by up to 37%.", "The strongest bonds set the cubic forces' share, which says little of a loosely held atom.", "The carriers' medians are weighted by the heat that each mode carries, and that of the free path needn't be the product of the other two. These medians follow whichever modes still carry the heat, so more scattering can raise them.", "The carriers' speed along a direction is only its part that way, and the figures that name no direction are of the mean.", "Branches are counted from the lowest at each wavevector.", "The phonons' mesh has 630 wavevectors, and a listed mode's share of the heat is that of all its equivalent wavevectors together. The modes nearest Γ also stand for the longer waves that the mesh misses, so their shares, and those of the lowest frequencies, depend on the mesh.", "Tunnelling between branches is in the conductivity, and is left out of the shares of the heat and of the medians.", "An element's sites are numbered in the order in which the structure lists them.", "The heat capacity and the diffusivity too are the vibrations' alone.", "The supercells' electrons are smeared by 0.2 eV, which weakens any anomaly that comes from the Fermi surface.", "Wavevectors q are in the reciprocal axes of the conventional cell.", "The values leave out spin–orbit coupling."], "caution": "Some of these results are doubtful; see the notes after them.", "structure": {"cell": {"a": 12.724, "b": 7.318, "c": 8.293, "beta": 139.12}, "sites": [["Sn", "2a", 0, 0, 0], ["Sn", "4e", 0.25, 0.25, 0], ["Ir", "2b", 0, 0.5, 0], ["S", "4i", 0.0303, 0, 0.7262], ["S", "4i", 0.4664, 0, 0.2475], ["S", "8j", 0.1986, 0.2678, 0.2448]], "relaxed_in": "r²SCAN+rVV10", "starting_structure": "a calculated one, made by putting other elements into a structure from the Materials Project or the Crystallography Open Database and relaxing it with the learned potential PET-OMat"}, "values": {"conductivity_W_per_m_K": 9.1, "conductivity_by_axis_W_per_m_K": {"a": 13, "b": 13, "c": 8.2}, "principal_conductivities_W_per_m_K": [1.6, 13, 13], "isotopically_pure_conductivity_W_per_m_K": 9.3, "conductivity_in_100_nm_grains_W_per_m_K": 5.0, "conductivity_by_axis_within_one_100_nm_grain_W_per_m_K": {"a": 7.2, "b": 7.2, "c": 4.4}, "frequency_below_which_heat_is_carried_in_100_nm_grains_cm-1": {"50%": 65, "90%": 117}, "percent_of_heat_by_the_lowest_three_branches_in_100_nm_grains": 53, "lattice_thermal_diffusivity_mm2_per_s": 5.1, "isochoric_heat_capacity_MJ_per_m3_K": 1.77, "heat_carriers": {"median_free_path_nm": 62, "median_speed_km_per_s": 3.0, "median_lifetime_ps": 20, "percent_of_heat_capacity_that_carries_half_the_heat": 1.5}, "heat_carriers_along_the_best_direction": {"median_speed_km_per_s": 2.3, "median_lifetime_ps": 19, "percent_of_heat_capacity_that_carries_half_the_heat": 0.9}, "heat_carriers_along_the_worst_direction": {"median_speed_km_per_s": 1.1, "median_lifetime_ps": 83, "percent_of_heat_capacity_that_carries_half_the_heat": 0.11}, "frequency_below_which_heat_is_carried_cm-1": {"50%": 49, "90%": 108}, "percent_of_heat_by_frequency_cm-1": {"0 to 20": 7, "20 to 40": 29, "40 to 60": 26, "60 to 80": 12, "80 to 100": 12, "100 to 120": 10, "120 to 140": 2, "over 140": 3}, "percent_of_heat_by_branch": {"1": 15, "2": 20, "3": 32, "4": 3, "5": 8, "6": 3, "7 to 36": 19}, "modes_that_carry_the_most_heat": [{"branch": 3, "at": "q = (3/35, 1/9, −1/7)", "equivalent_wavevectors": 4, "frequency_cm-1": 31, "speed_km_per_s": 4.8, "lifetime_ps": 110, "percent_of_heat": 4.7}, {"branch": 3, "at": "q = (1/5, 0, 0)", "equivalent_wavevectors": 2, "frequency_cm-1": 30, "speed_km_per_s": 4.7, "lifetime_ps": 140, "percent_of_heat": 3.6}, {"branch": 3, "at": "q = (0, 1/9, 0)", "equivalent_wavevectors": 2, "frequency_cm-1": 28, "speed_km_per_s": 5.4, "lifetime_ps": 120, "percent_of_heat": 2.7}, {"branch": 3, "at": "q = (1/5, 1/9, 0)", "equivalent_wavevectors": 4, "frequency_cm-1": 42, "speed_km_per_s": 4.9, "lifetime_ps": 37, "percent_of_heat": 1.8}, {"branch": 3, "at": "q = (2/7, 1/9, −1/7)", "equivalent_wavevectors": 4, "frequency_cm-1": 48, "speed_km_per_s": 5.1, "lifetime_ps": 34, "percent_of_heat": 1.7}, {"branch": 1, "at": "q = (3/35, 0, −1/7)", "equivalent_wavevectors": 2, "frequency_cm-1": 10, "speed_km_per_s": 1.8, "lifetime_ps": 450, "percent_of_heat": 1.7}, {"branch": 3, "at": "q = (2/7, 0, −1/7)", "equivalent_wavevectors": 2, "frequency_cm-1": 41, "speed_km_per_s": 5.3, "lifetime_ps": 43, "percent_of_heat": 1.5}, {"branch": 2, "at": "q = (1/5, 1/9, 0)", "equivalent_wavevectors": 4, "frequency_cm-1": 25, "speed_km_per_s": 3.0, "lifetime_ps": 83, "percent_of_heat": 1.5}], "heat_capacity_weighted_anharmonic_linewidth_percent_of_frequency": 1.4, "cubic_forces_at_classical_thermal_displacements_percent_of_harmonic": 17, "four_phonon_percent_of_heat_carrying_phonons_scattering": 5, "tunnelling_percent_of_conductivity": 2}, "ground_state": {"method": "r²SCAN+rVV10", "program": "dft", "energy_above_hull_meV_per_atom": 35, "magnetic_order": "none"}, "notes_on_the_results": {"notes": ["Its phonons live so long that scattering by electrons, which is left out, may well dominate. So the conductivity may be several times too high, and fall too fast with temperature.", "The direction of the lowest principal value lies along the normal to a and b.", "In r²SCAN+rVV10 the crystal has no gap, or one of under 0.1 eV. Heat that electrons carry, which is most of a good metal's, is left out, and so is their scattering of phonons. In our test, InAs, InSb and black phosphorus, whose calculated gaps are under 0.1 eV, came within 13% of their measured conductivities. Cu, TiC and θ-TaN came within 15% of the lattice's part in published calculations that have that scattering, but W was 4 times as high. Al was about 2 to 3.5 times as high as published even without it. TiN, HfN, TaC and NbC, which were checked for their high values, were 4 to 9 times as high as published lattice parts.", "The conductivity would be 5% higher without four-phonon scattering, and 2% lower in the relaxation-time approximation.", "Our own correction for the longest sound waves, which phono3py's mesh samples poorly, gives 11% of the conductivity.", "The grains' walls are taken to scatter every phonon. The conductivity in grains includes 0.16 W/(m K) of tunnelling, which was calculated again with the walls' scattering added to the modes' widths. The values by axis within one grain include tunnelling.", "By the fitted force constants, the lowest optical mode at Γ is 74 cm⁻¹, with 87% of its kinetic energy on Sn (86% on Sn2) and 13% on S; and the lowest mode of the waves that double the cell, at q = (0, 0, 1/2), is 31 cm⁻¹, moving the atoms mostly along a, with 44% of its kinetic energy on Sn (32% on Sn2 and 11% on Sn1), 28% on S (13% on S3) and 28% on Ir. Under 40 cm⁻¹ the fit can be off by tens of cm⁻¹, and can hide a weak instability. A mode can be low because its atoms are heavy, so these shares needn't show which atom is held most loosely. But a separate calculation by frozen waves gave 9 cm⁻¹ for the lowest mode of the waves that double the cell. So at least one of the two calculations is off there, and the conductivity may be too.", "In its harmonic spectrum, by frozen waves, a mode at Γ or on the zone's boundary is too soft, beside the calculation's noise, to be sure of its frequency or that it's real.", "The remaining notes are on the crystal's structure and ground state.", "The ground state's Fermi level lies about 0.3 eV below a gap of about 1.7 eV, with 1 hole between them for every 12 atoms."]}, "run_times": {"this_property": ["Drawing of randomly displaced supercells: 2 s on 4 vCPUs (Intel Xeon).", "r²SCAN+rVV10 single point, 122 runs: from 11 s (48 atoms, 18 k-points) to 43 s (60 atoms, 30 k-points) on 16 vCPUs (AMD EPYC), summing to 48 min.", "phono3py and FourPhonon, phonon Boltzmann transport with three-phonon scattering and randomly sampled four-phonon processes, after a fit of force constants to given forces (12 atoms, 630 three-phonon q-points): 5.4 min on 16 vCPUs (AMD EPYC).", "Together these used 14 vCPU-hours."]}}